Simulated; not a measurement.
{"step": "Al(acac)Cl* → Al(acac)* + Cl*", "abbreviations": {"acac": "acetylacetonate, C5H7O2"}, "face": "Al₃Sc(111)", "about": "Part of a network of reactions for the thermal atomic layer deposition of Al3Sc on itself. The slab was cut from the crystal at rev-vdW-DF2's lattice (a = 4.094 Å), and is 7.3 Å thick, with its lowest 50% of atoms held and Al and Sc outermost. In rev-vdW-DF2 it had the lowest surface energy of 9 endings of 5 low-index faces that aren't polar, each in its smallest cell, at chemical potentials midway between those of the film's equilibria with its two neighbouring solids. In rev-vdW-DF2's tests of this slab with Cl, CO and an adatom, a finer k-mesh than the energies' moved an energy of adsorption by up to 0.03 eV (2.3%), a wider cell (where the site was the same) by 0.04 eV (2.8%), and more held layers by 0.11 eV (7.6%), where the percentages are of those energies' mean size.", "method": "Plane-wave PAW DFT in our DFT code. rev-vdW-DF2 made the structures and vibrations, from starts that learned potentials proposed, and r²SCAN+rVV10, optB88-vdW and RPBE are single points on those structures. optB88-vdW is close kin to rev-vdW-DF2, so their agreement shows little, and RPBE has no dispersion, so it binds large fragments too weakly. A star marks what is adsorbed. Each fragment is alone in its cell on a clean face, where a film that grows is crowded and rough. Energies are electronic, with no zero-point energy unless they say so. The slab is Al48Sc16, with its lowest 32 atoms held, in a cell of 1.16 nm² by 27.5 Å, with a dipole correction. Its k-mesh is 2×2 shifted for structures and 3×3 shifted for energies, which are extrapolated from a Gaussian smearing of 0.2 eV. Each energy had a search for lower electronic states. rev-vdW-DF2's also tested for a magnet, and the other methods have spin only where it found one. Wavenumbers are with the slab held still, so by the reduced mass the stretch of a bond to one of its atoms is too low, by up to about half where that atom is much the lighter. Reactants and products are each at their lowest found, and apart, from runs that aren't among those timed here. Atoms count as bonded within 1.22 times the sum of their covalent radii plus 0.1 Å, and hollows of different stacking aren't told apart.", "search": "The learned potential PET-MAD began 18 scans and 40 guesses with the bonds half made, and refined the lowest, which it also tried at 24 other places. Another learned potential climbed from 32 copies of the lowest tops. DFT tried 4 of the lowest paths, and a lower one may exist. Moves between sites and conformers are taken to be faster than the step. One calculator jumped between all these structures, which is the likely cause of any warning on its trajectory's energy.", "known_errors": ["Against 15 barriers of small molecules on Ru, Rh, Ir and NiAl, derived from measurements (three are those of functionals that match molecular beams, one of them RPBE), the mean absolute error was 0.41 eV (46% of the mean size) in rev-vdW-DF2, 0.50 (55%) in r²SCAN+rVV10, 0.35 (39%) in optB88-vdW and 0.16 (18%) in RPBE. On average rev-vdW-DF2 put the 7 from the gas 0.56 eV (77%) too low, the 5 splittings on the surface 0.29 eV (31%) too low and the 3 recombinations 0.28 eV (22%) too high. In rev-vdW-DF2, 29 differences between them of over 0.2 eV (0.87 on average) were 58% off, and 86% had the right sign. So rev-vdW-DF2 missed our pass mark (0.2 eV and 25%, with differences under 50% off and 85% right in sign). RPBE met it. Trends between faces are barely tested. No measured case had a halogen, a precursor or a large ligand, or was on Mo or a silicide.", "In all 26 whole reactions that were checked against tabulated enthalpies (of metal halides, carbonyls and RuO₄), all four methods put the way from the gaseous precursor to the film too far uphill, by a mean 1.6 to 1.9 eV a molecule (47% to 57% of the mean size). Their spread doesn't show this error, and how it's shared among the steps is unknown.", "A random 162 steps were searched again on PET-MAD alone, about three times as hard and from another seed. In rev-vdW-DF2 its top was over 0.1 eV lower (about 14% of a typical barrier) in 24, and that much higher in 11. Only 10 of the lower ones were converged saddles that lead to the products, and those were at most 0.5 eV lower.", "As a test of the program alone, VASP made r²SCAN+rVV10 single points on the same structures for 1099 steps of smaller fragments without spin. Its barriers differed from our DFT code's by a mean 0.004 eV (0.6% of their mean size), and by at most 0.03."], "outcome": "The top is a saddle that was converged on DFT's forces, with a negative curvature along its mode. DFT relaxations from its two sides gave the structures before and after it. Those could stop at 0.05 eV/Å, so either may be a shelf and no true minimum.", "top_above_the_reactants_eV": {"rev-vdW-DF2": 0.35, "r²SCAN+rVV10": 0.45, "optB88-vdW": 0.35, "RPBE": 0.14, "range": "0.31 eV, 96% of their mean size (0.10 eV without RPBE)"}, "reaction_energy_eV": {"rev-vdW-DF2": 0.15, "r²SCAN+rVV10": 0.17, "optB88-vdW": 0.18, "RPBE": -0.11, "range": "0.29 eV, 190% of their mean size (0.03 eV without RPBE)", "signs": "differ, but only by RPBE's"}, "rates": {"about": "By transition-state theory, at kT/h over the highest in free energy of the top and the two sides, with no tunnelling, diffusion or count of equivalent paths. Where two fragments meet, a constant is per site, and is to be multiplied by both coverages. The adsorbate's atoms vibrate harmonically on a rigid slab, with imaginary modes and those under 50 cm⁻¹ raised to that, which understates the entropy of what is loosely bound.", "°C": [200, 300, 400], "forward": {"rev-vdW-DF2_zero_point_change_to_the_top_eV": -0.02, "rev-vdW-DF2_prefactor_over_the_top_at_300_°C_per_s": "1.1e+13", "log10_rate_constant_per_s": {"rev-vdW-DF2": [9.5, 10.1, 10.6], "r²SCAN+rVV10": [8.5, 9.3, 9.9], "optB88-vdW": [9.5, 10.1, 10.6], "RPBE": [11.7, 12.0, 12.2], "range": [3.2, 2.7, 2.3], "range_without_RPBE": [1.0, 0.8, 0.7]}}, "backward": {"rev-vdW-DF2_zero_point_change_to_the_top_eV": 0.0, "rev-vdW-DF2_prefactor_over_the_top_at_300_°C_per_s": "2.9e+12", "log10_rate_constant_per_s": {"rev-vdW-DF2": [10.3, 10.7, 11.0], "r²SCAN+rVV10": [9.5, 10.1, 10.4], "optB88-vdW": [10.6, 11.0, 11.2], "RPBE": [9.8, 10.3, 10.6], "range": [1.1, 0.9, 0.8], "range_without_RPBE": [1.1, 0.9, 0.8]}}}, "in_rev-vdW-DF2": {"apart": {"Al(acac)Cl*": "Al to 1 Al and 1 Sc; Cl to 1 Sc", "Al(acac)*": "Al to 2 Al and 1 Sc; O to 1 Sc", "Cl*": "Cl to 1 Al and 1 Sc"}, "along_the_path": {"before": {"eV_against_the_top_on_the_structures_mesh": -0.05, "parting_Al1–Cl16_Å": 2.75, "bonded": "Al to 2 Al and 1 Sc; O to 1 Sc; Cl to 1 Al and 1 Sc"}, "top": {"eV_against_the_top_on_the_structures_mesh": 0.0, "parting_Al1–Cl16_Å": 3.21, "bonded": "Al to 2 Al and 1 Sc; O to 1 Sc; Cl to 1 Sc"}, "after": {"eV_against_the_top_on_the_structures_mesh": -0.23, "parting_Al1–Cl16_Å": 4.82, "bonded": "Al to 2 Al and 1 Sc; O to 1 Sc; Cl to 1 Al and 1 Sc"}}, "at_the_top": {"bonds_to_the_slab_Å": {"Al1–Al(s)": [2.6, 2.68], "Al1–Sc(s)": [2.92], "O7–Sc(s)": [2.3], "Cl16–Sc(s)": [2.44]}, "own_bonds_Å": {"C2–C6": 1.48, "Al1–O7": 1.88, "C6–O7": 1.32, "C6–C8": 1.4, "C8–C10": 1.39, "C10–C11": 1.49, "Al1–O15": 1.79, "C10–O15": 1.31}, "bader_charge_e": -0.92, "bader_charges_e": {"Al1": 0.94, "C2": 0.01, "C6": 0.65, "O7": -1.36, "C8": -0.03, "C10": 0.68, "C11": 0.03, "O15": -1.32, "Cl16": -0.72}, "work_function_eV": {"clean": 4.43, "with_it": 3.4}, "d_band_centre_of_the_bonded_atoms_when_clean_eV": 1.95, "largest_move_of_a_slab_atom_Å": 0.24, "wavenumbers_cm-1": "40i 27 34 50 57 102 113 125 127 147 175 196 226 231 271 319 377 422 496 503 603 619 679 792 924 940 991 999 1009 1010 1167 1280 1315 1344 1353 1381 1389 1414 1416 1458 1526 2869 2896 2946 2996 3046 3054 3121", "structure_Å": "Al1 0.00 0.00 1.96; C2 -3.49 -1.86 3.39; H3 -3.89 -2.04 4.40; H4 -3.37 -2.82 2.86; H5 -4.22 -1.28 2.79; C6 -2.19 -1.15 3.43; O7 -1.62 -0.91 2.27; C8 -1.59 -0.74 4.63; H9 -2.11 -0.98 5.56; C10 -0.38 -0.05 4.73; C11 0.19 0.36 6.05; H12 0.32 1.45 6.07; H13 1.19 -0.08 6.15; H14 -0.44 0.05 6.89; O15 0.34 0.30 3.69; Cl16 3.17 -0.37 2.28; Sc(s) -1.87 -1.07 -0.01; Al(s) 1.01 -1.21 -0.20; Al(s) -0.46 1.57 -0.06; Sc(s) 3.89 -1.03 0.04"}}, "run_times": ["a search for a fragment's poses with the learned potential PET-MAD (80 atoms): 703 s on 16 vCPUs (Intel Xeon).", "a search for a step's saddles with the learned potential PET-MAD (80 atoms): 1,275 s on 16 vCPUs (AMD EPYC).", "rev-vdW-DF2 search for a saddle and its ends in our DFT code, with the learned potential PET-MAD choosing the steps, 2 runs (80 atoms): 342 to 1,086 s each on 16 vCPUs (AMD EPYC, Intel Xeon).", "rev-vdW-DF2 relaxation of a slab in our DFT code (64 atoms): 17 s on 16 vCPUs (AMD EPYC).", "rev-vdW-DF2 single point on a slab in our DFT code, with a search for lower electronic states, 3 runs (64 to 80 atoms): 16 to 182 s each on 16 vCPUs (AMD EPYC).", "r²SCAN+rVV10 single point on a slab in our DFT code, with a search for lower electronic states, 2 runs (64 to 80 atoms): 87 to 113 s each on 16 vCPUs (AMD EPYC, Intel Xeon).", "optB88-vdW single point on a slab in our DFT code, with a search for lower electronic states, 2 runs (64 to 80 atoms): 23 to 103 s each on 16 vCPUs (AMD EPYC, Intel Xeon).", "RPBE single point on a slab in our DFT code, with a search for lower electronic states, 2 runs (64 to 80 atoms): 19 to 53 s each on 16 vCPUs (AMD EPYC, Intel Xeon).", "searches for saddles and their ends with a learned potential, and not DFT (80 atoms): 13 s on one shared H100.", "rev-vdW-DF2 force constants of an adsorbate by finite differences in our DFT code, 3 runs (80 atoms): 280 to 444 s each on 16 vCPUs (AMD EPYC)."]}